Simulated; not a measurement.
{"formula": "BaSrBiNbO6", "space_group": "P222", "property": "refractive index and optical absorption", "method": {"name": "r²SCAN with spin–orbit coupling, by independent particles, with the shift that would give HSE06's gap without the coupling, and without excitons, local fields or phonons", "program": "dft", "known_error": "In our tests it missed 15 measured gaps of compounds of Tl, Pb or Bi by 0.4 eV on average, mostly too low, and eight refractive indices were 4% too high."}, "notes": ["Each transition is smeared by 0.1 eV, which limits how well an onset is placed.", "The onsets share the error of HSE06's gap. In our tests on 25 oxides of early transition metals to which it gave 2 to 4 eV, HSE06 missed the measured gap, mostly an edge of absorption, by 0.4 eV on average, and was usually too wide.", "The remaining notes are on the crystal's structure and ground state.", "With spin–orbit coupling a gap in r²SCAN is usually too narrow, so it needn't be nearer the real one than the gap without."], "caution": "The crystal's structure or ground state is in some doubt; see the notes after the results.", "values": {"refractive_index_at_long_wavelengths": 2.26, "electronic_permittivity": 5.1, "refractive_index_at_589_nm": 2.37, "refractive_index_at_589_nm_by_polarisation": {"along a": 2.39, "along b": 2.34, "along c": 2.38}, "birefringence_at_long_wavelengths": 0.035, "birefringence_at_589_nm": 0.047, "abbe_number": 13, "onset_of_direct_absorption_at_1_per_μm_eV": 3.09, "onset_above_band_gap_eV": 0.1, "onset_of_direct_absorption_at_10_per_μm_eV": 3.49, "direct_absorption_at_589_nm_per_μm": 0, "efficiency_of_an_ideal_solar_cell_0.5_μm_thick_by_direct_absorption_percent": 3.7}, "structure": {"cell": {"a": 8.496, "b": 8.582, "c": 8.442}, "sites": [["Ba", "1a", 0, 0, 0], ["Ba", "1b", 0.5, 0, 0], ["Ba", "1d", 0, 0, 0.5], ["Ba", "1h", 0.5, 0.5, 0.5], ["Sr", "1c", 0, 0.5, 0], ["Sr", "1e", 0.5, 0.5, 0], ["Sr", "1f", 0.5, 0, 0.5], ["Sr", "1g", 0, 0.5, 0.5], ["Bi", "4u", 0.249, 0.2599, 0.2557], ["Nb", "4u", 0.2497, 0.2561, 0.7507], ["O", "4u", 0.0186, 0.2478, 0.7033], ["O", "4u", 0.2084, 0.2997, 0.9757], ["O", "4u", 0.2312, 0.4909, 0.6994], ["O", "4u", 0.2581, 0.0336, 0.7887], ["O", "4u", 0.2972, 0.216, 0.5177], ["O", "4u", 0.4777, 0.2875, 0.7896]], "relaxed_in": "r²SCAN", "starting_structure": "a calculated one from the Materials Project"}, "ground_state": {"method": "r²SCAN", "program": "dft", "energy_above_hull_meV_per_atom": 51, "magnetic_order": "none"}, "notes_on_the_results": {"notes": ["Every transition is moved up by 0.74 eV, which without the coupling would make the least direct gap 3.39 eV, as in HSE06. The coupling narrows r²SCAN's least direct gap by 0.38 eV, to 2.27 eV, which the shift makes 3.00 eV. It narrows r²SCAN's band gap by 0.40 eV, and the same change turns the 3.39 eV in HSE06 into 2.99 eV.", "The polarisations' onsets lie close together: their spread, from where one reaches 1 per μm to where all do, is 0.03 eV.", "Up to 10 eV, the mean ε₂, smoothed by 0.1 eV, has peaks of 2.8 at 3.9 eV and 7.9 at 5.9 eV.", "Sunlight (AM1.5G) offers 1.9 mA/cm² above the band gap of 2.99 eV, of which a film 500 nm thick on a mirror, with no reflection at its front, absorbs 1.5. With only the radiative loss of a perfect absorber with that gap, a film's efficiency would be 3.7%.", "Without the coupling, by the same functional and shift, absorption would reach 1 per μm at 3.49 eV, which is 0.10 eV above its band gap of 3.39 eV; the index at 589 nm would be 2.31; the Abbe number would be 17.4; a film's efficiency would be 1.4%.", "The remaining notes are on the crystal's structure and ground state.", "The ground state's band edges weren't searched for again with spin–orbit coupling, so its gap with that may be too wide.", "Without spin–orbit coupling, a wide gap in r²SCAN of an oxide of Bi is typically within about 10% of the measured edge of absorption."]}, "run_times": {"this_property": ["HSE06 single point with band energies (40 atoms, 3×3×3 k-mesh, bands at 7 k-points): 94 s on 32 vCPUs (Intel Xeon).", "r²SCAN+SOC single point with band energies (40 atoms, 3×3×3 k-mesh, with a search for the band edges over many further k-points): 45 s on 16 vCPUs (AMD EPYC).", "r²SCAN+SOC single point with independent-particle optics (40 atoms, 54 k-points, 432-point k-mesh for the optics, 710 bands): 65 min on 16 vCPUs (Intel Xeon).", "r²SCAN single point with independent-particle optics, 2 runs (40 atoms, 355 bands): 2.2 min (36 k-points, k·p interpolation between the k-points) and 5.5 min (54 k-points, 432-point k-mesh for the optics) on 16 vCPUs (Intel Xeon).", "Together these used 20 vCPU-hours."]}}